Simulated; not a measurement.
{"formula": "PrHg", "space_group": "Pm-3m", "property": "shifts of the vibrations at Γ with pressure", "method": {"name": "harmonic modes at Γ, from force constants by displacements in r²SCAN, in cells with 2% less and more volume, with the shape and atoms relaxed, in the same magnetic order", "program": "Our DFT code, with our own scripts for the modes and their slopes", "known_error": "In our only test on a metal, Sb, the slope was nearly twice the measured one, while in 14 insulators without moments, half of 62 measured slopes, all under 10 cm⁻¹ per GPa, were met within 0.4."}, "notes": ["A Grüneisen parameter is −d ln ν/d ln V, and a slope is that times the frequency over the bulk modulus, both at zero pressure and 0 K.", "In our tests, two codes' Grüneisen parameters differed by up to 0.15 for lines above 170 cm⁻¹, and mostly by up to 0.4 for those from 90 to 150, and none under 90 was compared. For a line near 90 cm⁻¹ that pressure softens fast, they were −5.9 and −4.4.", "In our tests on 20 non-magnetic metals in r²SCAN, 1.5 times the k-points along each axis changed the highest line's Grüneisen parameter by 3% or less in 18, and by 10 and 14% in the other two.", "The k-points can move a metal's low modes far: in our tests a denser mesh raised one by half in one metal, and made a large imaginary one real in another.", "Our tests of these vibrations against measurement had no crystal with a partly filled 4f shell in the core.", "The values leave out spin–orbit coupling.", "The remaining notes are on the crystal's structure and ground state.", "Pr is calculated as trivalent, with its 4f electrons held in the core, so their moment and levels are left out. Its PAW file is pslibrary's, regenerated with an added f projector that was set by agreement with VASP.", "The ground state's values with spin–orbit coupling are our DFT code's without it, plus the changes that VASP finds in r²SCAN, since our DFT code can't add it with our PAW files that hold 4f electrons in the core.", "r²SCAN can give a metal moments that are too large, or that the real one lacks, and can choose the wrong order."], "caution": "Some of these results are doubtful; see the notes after them.", "structure": {"cell": {"a": 3.843}, "sites": [["Pr", "1a", 0, 0, 0], ["Hg", "1b", 0.5, 0.5, 0.5]], "relaxed_in": "r²SCAN", "starting_structure": "a measured one from the Crystallography Open Database"}, "values": {"highest_mode_slope_cm-1_per_GPa": 3.9, "highest_mode_gruneisen_parameter": 3.0, "least_gruneisen_parameter_of_modes_from_50_cm-1": 3.0, "modes": [{"frequency_cm-1": 78, "symmetry": "T1u", "allowed_in": "infrared", "gruneisen_parameter": 3.0, "slope_cm-1_per_GPa": 3.9, "kinetic_energy_and_motion": "Pr 59%, Hg 41%"}], "bulk_modulus_GPa": 60}, "ground_state": {"method": "r²SCAN", "program": "our DFT code", "energy_above_hull_meV_per_atom": 0, "magnetic_order_without_4f_moments": "ferromagnetic"}, "notes_on_the_results": {"notes": ["If it's really a metal, free electrons largely hide the infrared lines.", "In at least one of the cells the forces are far from proportional to the displacements, so these figures are rough.", "A separate calculation of its harmonic spectrum, by frozen waves, found no imaginary mode at its own wavevectors."]}, "run_times": {"this_property": ["Our DFT code, r²SCAN relaxation in a fixed cell, 3 runs (2 atoms, 3,456 k-points, spin-polarised, 1 step): 15 s each on 4 vCPUs (AMD EPYC), summing to 45 s.", "Our DFT code, r²SCAN finite-difference Γ-point phonons with their ground state, 3 runs (2 atoms, 3,456 k-points, spin-polarised): 35 to 67 s each on 16 vCPUs, summing to 2.7 min.", "Together these used 46 vCPU-minutes."]}}